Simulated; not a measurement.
{"formula": "Be2GeSiAs4", "space_group": "I-4", "property": "point defect", "of": {"defect": "Si on Ge's site"}, "method": {"name": "r²SCAN supercell at one k-point, searched from several starting structures in PBEsol, corrected for its size, and set against HSE06's band edges", "program": "VASP 6.6.1, with our DFT code for the band edges and the permittivity, and pydefect 0.10.1 for the correction", "known_error": "This sort of defect wasn't checked systematically, but donors' levels deeper than 0.1 eV were 0.4 eV from measured ones on average, and anion vacancies' 0.6 eV; formation energies were 0.5 eV off for Schottky and Frenkel pairs, nearly all in halides, and a like calculation of neutral oxygen vacancies was 0.8 eV off."}, "notes": ["Charges from +2 to −2 were calculated, in a supercell of 48 atoms whose images lie 10.0 Å apart. There, at one mean-value k-point, away from Γ, VASP relaxed 14 defect structures with PBEsol, and then, with r²SCAN, the best at each charge that the defect held. A relaxation stops, often at its first step in the second functional, once it is predicted to gain under 4 meV more in the first or 8 meV in the second, and that gain is counted. One that runs out of steps may have up to 50 meV left. The size correction (after Kumagai and Oba) uses a static permittivity of 11.3 to 11.6 by axis.", "An electron that might trap itself beside it wasn't sought. Only the nearest neighbours are listed, so longer bonds may be left out."], "structure": {"cell": {"a": 5.367, "c": 10.745}, "sites": [["Be", "2a", 0, 0, 0], ["Be", "2c", 0, 0.5, 0.25], ["Ge", "2b", 0, 0, 0.5], ["Si", "2d", 0, 0.5, 0.75], ["As", "8g", 0.2274, 0.2441, 0.1273]], "relaxed_in": "r²SCAN", "starting_structure": "a calculated one from the Open Quantum Materials Database"}, "values": {"host_band_gap_eV": 1.26, "stable_charges": [0], "transition_levels": [], "formation_energy_with_fermi_level_at_valence_band_top_eV": {"0": 0.01}, "formation_energy_with_fermi_level_in_mid_gap_eV": 0.01, "growth_for_these_energies": {"favours_the_defect": "most", "chemical_potentials_from_elements_at_0_K_eV": {"Si": -0.4, "Ge": -0.19}, "in_equilibrium_with": ["solid BeGeAs₂ from the Materials Project", "solid BeSiAs₂ from the Materials Project"]}}, "ground_state": {"method": "r²SCAN", "program": "our DFT code", "energy_above_hull_meV_per_atom": 0, "magnetic_order": "none"}, "notes_on_the_results": {"notes": ["Aligned by the mean electrostatic potential, HSE06's valence-band top lies 0.21 eV below r²SCAN's, and its conduction-band bottom 0.17 eV above r²SCAN's, whose gap is 0.87 eV with the supercell's settings. Unless it is said below, a deep level stays put while those edges move, so its depth changes by that edge's shift.", "The defect is neutral at every Fermi level, with no level in the gap.", "At a charge of 0, it has 4 As at 2.36 Å, where Ge had 4 As at 2.43 Å.", "The remaining notes are on the crystal's structure and ground state.", "At its size, the gap in r²SCAN is typically 20 to 40% too narrow, by our tests, and can be under half the real one."]}, "run_times": {"this_property": ["Our DFT code, r²SCAN single point (8 atoms, 75 k-points): 5 s on 4 vCPUs (AMD EPYC).", "Our DFT code, HSE06 single point with band energies (8 atoms, 5×5×5 k-mesh, bands at 2 k-points): 59 s on 16 vCPUs (AMD EPYC).", "Our DFT code, r²SCAN single point with band energies (8 atoms, 128 k-points, bands at 4 k-points): 10 s on 4 vCPUs (AMD EPYC).", "Our DFT code, r²SCAN DFPT Γ-point phonons, permittivity and Born charges with their ground state (8 atoms, 128 k-points, 432-point k-mesh for the density and further k-points of its own for the field's response): 75 s on 16 vCPUs (AMD EPYC).", "pydefect, finite-size charge corrections, 11 runs: 2 s each on 4 vCPUs (AMD EPYC), summing to 22 s.", "Its runs, timed or not, include those on the perfect crystal, and any on an element, but not those behind its hull of competing phases."]}}